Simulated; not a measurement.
{"formula": "DyOI", "space_group": "P4/nmm", "property": "refractive index and optical absorption", "method": {"name": "r²SCAN+rVV10 by independent particles, moved to HSE06's gap, without excitons, local fields, phonons or spin–orbit coupling", "program": "our DFT code", "known_error": "We have no test with 4f electrons held in the core, and in our tests on 54 other crystals with direct gaps over 1.2 eV, it missed the refractive index measured below the gap by 3% on average."}, "notes": ["Local fields would lower the index and the absorption most for light polarised perpendicular to its layers. In our tests on four layered semiconductors, that index less the one within the layers was 0.2 to 0.6 too high, so a large birefringence may be half the real one, and a small one many times too small or of the wrong sign. If p, d or f levels of I form a band edge, spin–orbit coupling mixes them, which can brighten a weak or forbidden transition, though not one that parity forbids, and can shrink the spread between polarisations. The 4f electrons of Dy are held in the core, so every transition from or to them is missing, and the real crystal can absorb light below these onsets.", "The remaining notes are on the crystal's structure and ground state.", "Dy is calculated as trivalent, with its 4f electrons held in the core, so their moment and levels are left out. Its PAW file is pslibrary's, regenerated with an added f projector that was set by agreement with VASP.", "The gap in r²SCAN+rVV10 is usually too narrow, but the 4f levels that are left out, above all Pr's and Tb's, can really lie inside a wide gap, and make the real one narrower still.", "With spin–orbit coupling a gap in r²SCAN+rVV10 is usually too narrow, so it needn't be nearer the real one than the gap without.", "The ground state's values with spin–orbit coupling are our DFT code's without it, plus the changes that VASP finds in r²SCAN, since our DFT code can't add it with our PAW files that hold 4f electrons in the core."], "caution": "Some of these results are doubtful; see the notes after them.", "structure": {"origin_choice": 2, "cell": {"a": 3.908, "c": 9.182}, "sites": [["Dy", "2c", 0.25, 0.25, 0.1186], ["O", "2a", 0.75, 0.25, 0], ["I", "2c", 0.25, 0.25, 0.6764]], "relaxed_in": "r²SCAN+rVV10", "starting_structure": "a calculated one, made by putting other elements into a structure from the Materials Project or the Crystallography Open Database and relaxing it with the learned potential PET-OMat"}, "values": {"refractive_index_at_long_wavelengths": 2.13, "electronic_permittivity": 4.55, "refractive_index_at_589_nm": 2.19, "refractive_index_at_589_nm_by_polarisation": {"across c": 2.24, "along c": 2.1}, "birefringence_at_long_wavelengths": 0.123, "birefringence_at_589_nm": 0.138, "abbe_number": 27, "onset_of_direct_absorption_at_1_per_μm_eV": 5.13, "onset_above_band_gap_eV": 0.68, "onset_of_direct_absorption_at_10_per_μm_eV": 5.33, "direct_absorption_at_589_nm_per_μm": 0, "efficiency_of_an_ideal_solar_cell_0.5_μm_thick_by_direct_absorption_percent": 0.0}, "ground_state": {"method": "r²SCAN+rVV10", "program": "our DFT code", "energy_above_hull_meV_per_atom": 0, "magnetic_order_without_4f_moments": "none"}, "notes_on_the_results": {"notes": ["Every transition is moved up by 0.55 eV, which makes the least direct gap 4.66 eV, as in HSE06. The band gap in HSE06 is 4.45 eV, and without phonons nothing is absorbed between the two.", "The transition across r²SCAN+rVV10's least direct gap, at Γ, is forbidden or nearly so: its Kane energy 2|p|²/m is under 0.01 eV. The first transition at that point whose mean Kane energy is 1 eV or more lies 0.49 eV higher.", "Direct absorption that is under 1 per μm, but can still matter in a thick piece, begins at the least direct gap of 4.66 eV.", "Some polarisation reaches 1 per μm at 5.12 eV, and at 5.31 eV all of them do, a spread of 0.19 eV. By axis, it is first reached at 5.12 eV across c and 5.31 eV along c.", "Up to 12 eV, the mean ε₂, smoothed by 0.1 eV, has 5 peaks, of which the lowest in energy and the most prominent are 6.2 at 6.0 eV, 9.4 at 7.1 eV, 8.9 at 7.9 eV and 6.0 at 9.7 eV.", "Spin–orbit coupling, which is left out, narrows the least direct gap by an estimated 0.35 eV, and may move the onsets by as much.", "The onsets share the error of HSE06's gap. In our tests on crystals other than halides to which it gave 4 to 6 eV, HSE06 missed 14 measured band gaps by 0.4 eV on average, nearly always too narrow, and 28 edges of absorption by as much, either way.", "The remaining notes are on the crystal's structure and ground state.", "The ground state's band edges weren't searched for again with spin–orbit coupling, so its gap with that may be too wide."]}, "run_times": {"this_property": ["Our DFT code, HSE06 single point with band energies (6 atoms, 36 k-points, bands at 4 k-points): 32 s on 16 vCPUs (Intel Xeon).", "Our DFT code, r²SCAN+rVV10 single point with independent-particle optics (6 atoms, 147 k-points, 71 bands, k·p interpolation between the k-points): 39 s on 4 vCPUs (Intel Xeon).", "Our DFT code, r²SCAN+rVV10 single point with independent-particle optics (6 atoms, 147 k-points, 1 k-point for the optics, 24 empty bands): 11 s on 4 vCPUs (Intel Xeon).", "Together these used 12 vCPU-minutes."]}}